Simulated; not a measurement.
{"formula": "Rb2PdCl3F", "space_group": "Amm2", "property": "refractive index and optical absorption", "method": {"name": "r²SCAN+rVV10 by independent particles, moved to HSE06's gap, without excitons, local fields, phonons or spin–orbit coupling", "program": "dft", "known_error": "In our tests on 54 crystals with direct gaps over 1.2 eV, it missed the refractive index measured below the gap by 3% on average, while Abbe numbers were about a quarter too high, and absorption near the edge was often only half the measured."}, "notes": ["If this gap lies between the filled and the empty d levels of Pd, excitations within that shell can absorb light far below it.", "The onsets share the error of HSE06's gap. We have no test on such crystals, and in our tests on nine compounds of Pd, Pt or Ir without moments, none an oxide, fluoride or chloride, HSE06 missed the measured gap by 0.3 eV on average, either way.", "Coordinates of k are in the reciprocal axes of the conventional cell.", "The remaining notes are on the crystal's structure and ground state.", "In our tests on compounds of Rh, Ir, Pd, Pt or Au with oxygen or a halogen, the gap in r²SCAN+rVV10 was typically 30 to 50% narrower than HSE06's, which may itself be too wide."], "caution": "Some of these results are doubtful; see the notes after them.", "structure": {"cell": {"a": 4.047, "b": 9.043, "c": 10.457}, "sites": [["Rb", "4d", 0, 0.2161, 0], ["Pd", "2b", 0.5, 0, 0.251], ["Cl", "2b", 0.5, 0, 0.4682], ["Cl", "4e", 0.5, 0.2559, 0.2482], ["F", "2b", 0.5, 0, 0.0574]], "relaxed_in": "r²SCAN+rVV10", "starting_structure": "a calculated one, made by putting other elements into a structure from the Materials Project or the Crystallography Open Database and relaxing it with the learned potential PET-OMat"}, "values": {"refractive_index_at_long_wavelengths": 1.7, "electronic_permittivity": 2.88, "refractive_index_at_589_nm": 1.73, "refractive_index_at_589_nm_by_polarisation": {"along a": 1.6, "along b": 1.83, "along c": 1.75}, "birefringence_at_long_wavelengths": 0.197, "birefringence_at_589_nm": 0.227, "abbe_number": 28, "onset_of_direct_absorption_at_1_per_μm_eV": 4.06, "onset_above_band_gap_eV": 0.83, "onset_of_direct_absorption_at_10_per_μm_eV": 4.8, "direct_absorption_at_589_nm_per_μm": 0, "efficiency_of_an_ideal_solar_cell_0.5_μm_thick_by_direct_absorption_percent": 0.6}, "ground_state": {"method": "r²SCAN+rVV10", "program": "dft", "energy_above_hull_meV_per_atom": 5, "magnetic_order": "none"}, "notes_on_the_results": {"notes": ["Every transition is moved up by 1.41 eV, which makes the least direct gap 3.23 eV, as in HSE06. That is also its band gap.", "The transition across r²SCAN+rVV10's least direct gap, at the zone-boundary point k = (0, 0, 1), is forbidden or nearly so: its Kane energy 2|p|²/m is under 0.01 eV. The first transition at that point whose mean Kane energy is 1 eV or more lies 2.13 eV higher.", "Direct absorption that is under 1 per μm, but can still matter in a thick piece, begins at the least direct gap of 3.23 eV.", "Some polarisation reaches 1 per μm at 3.68 eV, but from 4.35 to 4.72 eV none does, and only at 6.26 eV do they all. By axis, it is first reached at 6.26 eV along a, 4.73 eV along b and 3.68 eV along c. In between, the strongest absorption falls back to 0.08 per μm, at 5.04 eV.", "Up to 10 eV, the mean ε₂, smoothed by 0.1 eV, has peaks of 1.3 at 4.9 eV, 2.7 at 5.7 eV and 3.8 at 6.6 eV.", "A weaker band lies below the main absorption, and the onset at 1 per μm may be either's."]}, "run_times": {"this_property": ["HSE06 single point with band energies (7 atoms, 54 k-points, bands at 5 k-points): 11 s on 16 vCPUs (Intel Xeon).", "r²SCAN+rVV10 single point with independent-particle optics (7 atoms, 80 k-points, 20-point k-mesh for the optics, 72 bands, k·p interpolation between the k-points): 56 s on 4 vCPUs (Intel Xeon).", "r²SCAN+rVV10 single point with independent-particle optics (7 atoms, 80 k-points, 1 k-point for the optics, 19 empty bands): 29 s on 4 vCPUs (Intel Xeon).", "Together these used 8.6 vCPU-minutes."]}}